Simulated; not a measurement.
{"formula": "Ba6RhPtAg", "space_group": "P-31c", "property": "Bader charges", "method": {"name": "r²SCAN, with Bader's analysis of the density", "program": "our DFT code", "known_error": "In our tests on over 100 crystals, our DFT code's and VASP's mean charges of an element differed by 0.01 e in the median, and by about 0.3 e at most, in perchlorates, where our DFT code's match a calculation with all the electrons."}, "notes": ["A Bader charge is not an oxidation state: in a salt it's usually smaller, and in an alloy it also counts how the atoms share the space.", "Our own script averages the atoms' charges, and gives any maximum of the density on a bond between two like atoms of a non-metal or metalloid to those atoms.", "Electrons between the atoms, as in an electride, count as an atom's unless the density has a maximum there.", "The values leave out spin–orbit coupling."], "values": {"mean_charges_e": {"Ba": 0.88, "Rh": -1.92, "Pt": -1.8, "Ag": -1.48}, "mean_basin_volumes_Å3": {"Ba": 43.5, "Rh": 44.6, "Pt": 45.4, "Ag": 57.1}, "electrons_outside_the_atoms_per_formula_unit": 0.09}, "structure": {"cell": {"a": 7.879, "c": 15.285}, "sites": [["Ba", "12i", 0.007, 0.3527, 0.1363], ["Rh", "2c", "1/3", "2/3", 0.25], ["Pt", "2d", "2/3", "1/3", 0.25], ["Ag", "2b", 0, 0, 0]], "relaxed_in": "r²SCAN", "starting_structure": "a calculated one from the Alexandria database"}, "ground_state": {"method": "r²SCAN", "program": "our DFT code", "energy_above_hull_meV_per_atom": 20, "magnetic_order": "none"}, "notes_on_the_results": {"notes": ["The density has maxima away from the nuclei, whose 0.09 electrons per formula unit belong to no atom."]}, "run_times": {"this_property": ["Our DFT code, r²SCAN single point with Bader charges (18 atoms, 150 k-points): 30 s on 16 vCPUs (AMD EPYC)."]}}